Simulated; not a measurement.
{"formula": "Y6MnS8", "space_group": "Fm-3m", "property": "orbital make-up of the electronic states", "method": {"name": "r²SCAN, with Löwdin's projections of the states", "program": "our DFT code", "known_error": "In our tests on 61 crystals, our DFT code and VASP agreed within 0.05 eV on a centre and 1 point on a share nine times in ten, but another choice of orbitals often changes a share by 10 to 60% of itself, and typically moves a centre by 0.1 eV, or by 0.3 for an early metal's d and 0.7 for a metal's p."}, "notes": ["Our DFT code projects the states on free atoms' orbitals, made orthogonal by Löwdin's method, and our own script averages over energy, so counts and shares are approximate.", "A shell's centre is the mean energy of the middle 80% of its filled states, over all its element's atoms, and its marks are the means around their 10% and 90% points. Its count includes its share of the bonds, so a formally empty shell has one too.", "Energies are from the Fermi level, and states are counted down to −12 eV, or −17 for Y 4d and S 3p. A shell may have gaps between its marks, so its centre is a mean and needn't be a level. Weight in a distant band can pull a mark far out, and the centre too.", "Densities of states are of both spins, and are converged to about 5%, except beside narrow peaks and in dips. Those at the Fermi level are averaged over about 0.1 eV, so beside a steep edge they take in its tail.", "The rest of the states lies in shells that aren't named, such as most elements' outer s, or in no orbital, as between the atoms. Most metals' empty p shells aren't projected on, so their neighbours' counts and shares take in part of that weight.", "The d shell of Y is wide enough to take in part of the neighbours' states, so its weight in the filled states and at the Fermi level can be too high.", "The remaining notes are on the crystal's structure and ground state.", "Without a U, r²SCAN can turn an insulating sulfide or selenide with moments into a metal, as r²SCAN did GaV₄S₈ in our tests, though most such metals had no gap in HSE06 either.", "r²SCAN can give a metal moments that are too large, or that the real one lacks, and can choose the wrong order."], "caution": "The crystal's structure or ground state is in some doubt; see the notes after the results.", "structure": {"cell": {"a": 10.982}, "sites": [["Y", "24d", 0, 0.25, 0.25], ["Mn", "4a", 0, 0, 0], ["S", "8c", 0.25, 0.25, 0.25], ["S", "24e", 0.2414, 0, 0]], "relaxed_in": "r²SCAN", "starting_structure": "a calculated one from the Alexandria database"}, "values": {"filled_shells": {"Y 4d": {"electrons_per_atom": 2.1, "centre_eV": null, "lower_mark_eV": null, "upper_mark_eV": -0.5}, "Mn 3d": {"electrons_per_atom": 5.3, "centre_eV": -4.3, "lower_mark_eV": -5.6, "upper_mark_eV": -2.4}, "S 3p": {"electrons_per_atom": 4.7, "centre_eV": -4.99, "lower_mark_eV": -6.3, "upper_mark_eV": -3.5}}, "states_at_the_fermi_level_per_eV_per_atom": 0.24, "mean_states_per_eV_per_atom_in_ranges_from_the_fermi_level": {"−1.5 to 0 eV": 0.18, "−0.3 to 0 eV": 0.22, "0 to 0.3 eV": 0.27, "0 to 1.5 eV": 0.47}, "shares_at_the_fermi_level_percent": {"Y 4d": 79, "S 3p": 10, "Mn 3d": 3, "the rest": 8}, "states_at_the_fermi_level_per_eV_per_atom_of_its_element": {"Y 4d": 0.48, "Mn 3d": 0.12, "S 3p": 0.046}}, "ground_state": {"method": "r²SCAN", "program": "our DFT code", "energy_above_hull_meV_per_atom": 44, "magnetic_order": "antiferromagnetic", "kind_of_order_is_decided_in_this_method": false}, "notes_on_the_results": {"notes": ["Part of Y 4d lies far down, among the s bands, which pull its lower mark down to −12.3 eV, and can pull its centre too, which comes out at −4.67 eV, so neither is given as a value.", "Within 1.5 eV of the Fermi level the density of states, per eV and atom and averaged over about 0.1 eV, is highest (0.83) at the upper end of that range. Within 1.5 eV of the Fermi level it is lowest (0.036) at the lower end of that range.", "The remaining notes are on the crystal's structure and ground state.", "The magnetic order is undecided, since the lowest states are too close to rank with confidence."]}, "run_times": {"this_property": ["Our DFT code, r²SCAN single point with density of states (30 atoms, 100 k-points, 486-point k-mesh for the density of states, spin-polarised): 89 s on 16 vCPUs (AMD EPYC)."]}}